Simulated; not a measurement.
{"formula": "Cu3Ga3Te4Se2", "space_group": "Cc", "property": "relaxed structure and formation energy", "method": {"name": "r²SCAN+rVV10", "program": "dft", "known_error": "On compounds with a large volume per atom in our tests, it missed measured formation enthalpies by 0.06 eV per atom and volumes by 1.7% on average. Its competing phases and elements may have used any of our builds. Put on one zero, their energies agreed within 0.13 meV per atom in nine of ten, but about one magnetic run in fifty ended in another state."}, "notes": ["A learned potential took the relaxation's first steps, and DFT finished it. No distortion of lower symmetry was looked for, except any that an order of spins or orbitals brings, so the crystal may be unstable against one.", "The values with spin–orbit coupling rest on a further run, with no atom moved. All the others leave it out.", "The hull is built from a list of measured and predicted phases of these elements, in the same method. Most of those were relaxed by a learned potential and then loosely by DFT, which in a few left the potential's cell as it was.", "In our tests the cohesive energies of 22 transition metals missed by 0.4 eV per atom on average, and a compound carries its elements' errors in proportion.", "A label such as Cu1 counts that element's sites, in the structure's order.", "The formation energy is relative to fcc Cu, α-Ga, trigonal Te and trigonal Se.", "The relaxed crystal is itself among the listed phases, one from the Materials Project.", "r²SCAN+rVV10 puts Cu's and Ag's filled d levels too high, so such a compound's gap is typically 0.6 to 1.1 eV too narrow, and can close.", "With spin–orbit coupling a gap in r²SCAN+rVV10 is usually too narrow, so it needn't be nearer the real one than the gap without."], "caution": "Some of these results are doubtful; see the notes after them.", "structure": {"cell": {"a": 20.266, "b": 8.293, "c": 7.149, "beta": 90.26}, "sites": [["Cu", "4a", 0, 0.1137, 0], ["Cu", "4a", 0.1652, 0.3595, 0.1943], ["Cu", "4a", 0.3195, 0.1232, 0.3523], ["Ga", "4a", 0.1593, 0.1178, 0.674], ["Ga", "4a", 0.3293, 0.3744, 0.8457], ["Ga", "4a", 0.4973, 0.1343, 0.029], ["Te", "4a", 0.0397, 0.3639, 0.1823], ["Te", "4a", 0.2006, 0.3774, 0.852], ["Te", "4a", 0.3676, 0.1191, 0.0253], ["Te", "4a", 0.3738, 0.3661, 0.5049], ["Se", "4a", 0.038, 0.1164, 0.6791], ["Se", "4a", 0.2011, 0.1178, 0.3504]], "relaxed_in": "r²SCAN+rVV10", "before_relaxation": {"source": "a calculated one from the Alexandria database", "space_group": "Cc", "cell": {"a": 20.6, "b": 8.431, "c": 7.267, "beta": 90.18}, "sites": [["Cu", "4a", 0, 0.1136, 0], ["Cu", "4a", 0.1648, 0.3596, 0.1903], ["Cu", "4a", 0.3196, 0.1236, 0.3529], ["Ga", "4a", 0.1594, 0.118, 0.6725], ["Ga", "4a", 0.3292, 0.3746, 0.8457], ["Ga", "4a", 0.4971, 0.1343, 0.0273], ["Te", "4a", 0.0397, 0.3638, 0.1804], ["Te", "4a", 0.2004, 0.3788, 0.85], ["Te", "4a", 0.3671, 0.1188, 0.0254], ["Te", "4a", 0.374, 0.3657, 0.5046], ["Se", "4a", 0.0377, 0.116, 0.6791], ["Se", "4a", 0.2015, 0.1196, 0.3475]]}}, "values": {"formation_energy_eV_per_atom": -0.383, "energy_above_hull_meV_per_atom": 17, "cohesive_energy_eV_per_atom": 3.46, "band_gap_eV": 0.5, "gap_is_direct": true, "least_direct_gap_eV": 0.5, "density_g_per_cm3": 5.9, "volume_Å3_per_atom": 25.03, "magnetic_order": "none", "formation_energy_with_spin_orbit_eV_per_atom": -0.377, "band_gap_with_spin_orbit_eV": 0.36, "least_direct_gap_with_spin_orbit_eV": 0.36, "dimensions_of_bonding": 3, "is_polar": true, "nearest_neighbours_Å": {"Cu–Se": 2.4, "Ga–Se": 2.46, "Cu–Te": 2.54, "Ga–Te": 2.59}, "neighbours": {"Cu1": "2 Se at 2.42 Å and 2 Te at 2.56 and 2.58 Å [CuSe₂Te₂ tetrahedron, angles 104 to 114°]", "Cu2 and Cu3": "1 Se at 2.40 to 2.41 Å and 3 Te at 2.54 to 2.56 Å [CuSeTe₃ tetrahedron, angles 104 to 117°]", "Ga1": "3 Se (1 at 2.46 and 2 at 2.47 Å) and 1 Te at 2.64 Å [GaSe₃Te tetrahedron]", "Ga2": "4 Te (2 at 2.59, 1 at 2.60 and 1 at 2.61 Å) [GaTe₄ tetrahedron]", "Ga3": "1 Se at 2.47 Å and 3 Te (2 at 2.63 and 1 at 2.64 Å) [GaSeTe₃ tetrahedron, angles 107 to 115°]", "Te1, Te2, Te3 and Te4": "2 Cu at 2.54 to 2.58 Å and 2 Ga at 2.59 to 2.64 Å", "Se1 and Se2": "2 Cu at 2.40 to 2.42 Å and 2 Ga at 2.46 to 2.47 Å"}, "shortest_distances_of_other_pairs_Å": {"Cu–Cu": 3.86, "Cu–Ga": 3.95}, "lowest_mixture_of_other_formulas": [{"formula": "CuGaTe2", "space_group": "I-42d", "share_of_atoms": 0.667, "formation_energy_eV_per_atom": -0.32, "structure_is_from": "the Materials Project"}, {"formula": "CuGaSe2", "space_group": "I-42d", "share_of_atoms": 0.333, "formation_energy_eV_per_atom": -0.561, "structure_is_from": "the Materials Project"}], "energy_above_that_mixture_meV_per_atom": 17}, "notes_on_the_results": {"notes": ["With a gap as narrow as this crystal's, r²SCAN+rVV10 can put the wrong valley lowest, as it does in Ge.", "Through its 2 Te and 2 Se, Cu1 shares corners with 4 Cu (Cu–Se/Te–Cu 108 to 118°) and 8 Ga. Through their 3 Te and 1 Se, Cu2 and Cu3 each share corners with 4 Cu (Cu–Se/Te–Cu 107 to 118°) and 8 Ga. Through its 1 Te and 3 Se, Ga1 shares corners with 8 Cu and 4 Ga (Ga–Se/Te–Ga 107 to 111°). Through its 4 Te, Ga2 shares corners with 8 Cu and 4 Ga (Ga–Te–Ga 105 to 107°). Through its 3 Te and 1 Se, Ga3 shares corners with 8 Cu and 4 Ga (Ga–Se/Te–Ga 105 to 109°).", "Another structure of this formula, one from the Materials Project in space group C2, is level with the crystal, and has nearly the same volume.", "No moments survive from a start with parallel spins.", "The band gap is direct, at Γ.", "Spin–orbit coupling changes the gap by at most a third, and on average narrows the direct gaps by under a third of the least one, so the bands are taken not to be inverted by it. Its band edges weren't searched for again with spin–orbit coupling, so its gap with that may be too wide."]}, "run_times": {"relaxation_and_ground_state": ["The learned potential PET-MAD, first guess at the structure, which DFT may not use (24 atoms): 15 s on 4 vCPUs (Intel Xeon).", "r²SCAN+rVV10 single point, 4 runs (24 atoms): from 15 s (24 k-points) to 49 s (96 k-points) on 16 vCPUs (AMD EPYC), summing to 2.2 min.", "r²SCAN+rVV10 relaxation (24 atoms, 36 k-points, 5 steps): 57 s on 16 vCPUs (AMD EPYC).", "r²SCAN+rVV10 single point with band energies, 2 runs (24 atoms, 48 k-points): 29 s (bands at 5 k-points) and 64 s (bands at 77 k-points) on 16 vCPUs (AMD EPYC).", "r²SCAN+rVV10+SOC single point with band energies (24 atoms, 24 k-points, bands at 9 k-points): 80 s on 16 vCPUs (AMD EPYC).", "Together these used 98 vCPU-minutes."]}}